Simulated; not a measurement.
{"formula": "Li3CeP2", "space_group": "P-3m1", "property": "magnetic ground state among collinear orders", "method": {"name": "r²SCAN", "program": "dft", "known_error": "On compounds of Ce, Yb and the actinides in our tests, it told rightly whether a magnet has a net moment or is an antiferromagnet in 29 of 41, and gave moments to 30 of 43 that have no magnetic order. Its competing phases and elements may have used any of our builds. Put on one zero, their energies agreed within 0.13 meV per atom in nine of ten, but about one magnetic run in fifty ended in another state."}, "notes": ["The moments are spins alone, and a site's is that within a sphere whose radius is about 0.4 of its atom's shortest bond.", "The polarisation is averaged over about 0.1 eV.", "r²SCAN leaves the 4f electron of trivalent Ce at the Fermi level, which can make an insulator a metal. A partly filled 4f shell has several states in r²SCAN, and a calculation can end in one that is up to 0.1 eV per atom above the lowest.", "r²SCAN can give a metal moments that are too large, or that the real one lacks, and can choose the wrong order.", "The moment on Ce is the spin alone, without the orbital moment, which opposes the spin and is usually larger."], "caution": "Some of these results are doubtful; see the notes after them.", "values": {"magnetic_order": "ferromagnetic", "kind_of_order_is_decided_in_this_method": false, "net_moment_μB_per_formula_unit": 1.0, "magnetisation_T": 0.11, "site_moments_μB": {"Ce": 0.98}, "spin_polarisation_at_fermi_level_percent": 98, "whole_band_gap_of_the_insulating_spin_eV": 1.04, "list_of_orders": [{"order": "spins opposed in none of the Ce–Ce pairs at 4.20 Å, all at 6.83 Å and none at 7.28 Å", "energy_meV_per_magnetic_atom": -0.2}, {"order": "parallel spins", "energy_meV_per_magnetic_atom": 0}, {"order": "spins opposed in 2/3 of the Ce–Ce pairs at 4.20 Å, none at 6.83 Å and 1/3 at 7.28 Å", "energy_meV_per_magnetic_atom": 1.2}, {"order": "spins opposed in 2/3 of the Ce–Ce pairs at 4.20 Å, all at 6.83 Å and 1/3 at 7.28 Å", "energy_meV_per_magnetic_atom": 1.4}]}, "structure": {"cell": {"a": 4.203, "c": 6.828}, "sites": [["Li", "1a", 0, 0, 0], ["Li", "2d", "1/3", "2/3", 0.1401], ["Ce", "1b", 0, 0, 0.5], ["P", "2d", "1/3", "2/3", 0.7598]], "relaxed_in": "r²SCAN", "starting_structure": "a calculated one from the Open Quantum Materials Database"}, "ground_state": {"method": "r²SCAN", "program": "dft", "energy_above_hull_meV_per_atom": 0}, "notes_on_the_results": {"notes": ["By their coarse meshes of k-points, the list's energies can be several meV off.", "The magnetic order is undecided, since the lowest states are too close to rank with confidence. One of them has opposed spins and no net moment, and the values are for another.", "No state is clearly lower than this one, of those found from seven collinear starts. The list's distances and energies, per Ce, are from rougher runs with fewer k-points, on the structure relaxed from parallel spins. With the full k-points, and relaxed only where that promised a gain, the best other state lies 0.1 meV per Ce lower. That is so slight that parallel spins are shown by convention. The list leaves out further states, from +1.5 up.", "It is a half-metal, with its gap in the minority spin.", "The ground state's bands, in r²SCAN, touch or overlap only slightly, and that functional can close a real gap."]}}